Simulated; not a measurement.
{"material": "amorphous SiO₂/largely crystalline HfO₂ with an oxide layer of 50% Tm and 50% Y", "family": "dipole layers between amorphous silica and largely crystalline hafnia", "design": {"dopant": "Y", "codopant": "Tm", "share": 50}, "added_cations_1e14_per_cm2": {"Tm": 3.63, "Y": 3.63}, "method": "Learned potentials made this structure. NEP89 quenched the two films, and PET-MAD relaxed them, and then, with every mass set to 25 u, melted the middle of the stack at 5000 K, held it at 3200 K for 4.5 ps, cooled it to 1400 K in 9 ps and then to 100 K, and relaxed it. r²SCAN in our DFT code at 500 eV (PAW, Γ point, dipole correction) then relaxed it for up to 12 steps, towards 0.12 eV/Å. Atoms tagged 0 stayed where the potentials put them, and those tagged 2 moved as one body. The undoped stacks' and crystalline oxides' values were calculated beforehand in our DFT code, with the same PAW files. A threshold shift is the vacuum step of a blank, which is the same stack with a layer of HfO₂, less this stack's. The learned potential is poor for open 4f shells, so it melted Lu in place of Tm, and only the DFT relaxation tells the two apart. There Tm is trivalent, with its 4f electrons held in the core, so their levels are left out of the gap.", "check_against_measurements": "This method missed its check: for six elements, differences between mean shifts were 0.32 V off, where 0.25 was allowed and predicting no change gives 0.44. That supports a large change's direction, and not its size. The other quantities are unchecked. No measured shift was compared for Tm. Measured with Y alone, in other stacks: −0.14 V for 0.1 nm of its oxide, and −0.22 V for 0.7 nm (Zheng et al., IEEE Transactions on Electron Devices, 2022).", "limits": "There is no silicon channel, gate metal or fixed charge, and the layer was put at the interface by hand. The potentials have no explicit long-range electrostatics. PET-MAD's energies favour large dipoles more than r²SCAN's do, so it probably exaggerates differences between layers. The slab's free faces can set its gap. The melt's height is fixed by an assumed volume for each oxide, which the added thickness mostly repeats.", "note": "This is one small glass. Its step scatters from glass to glass by 0.6 to 1.2 V, depending on the layer, so only the mean of many is a prediction. A state's shares are as our DFT code divides it among the atoms, and another division would give other shares.", "caution": "Some of these results are doubtful; see the notes after them.", "zero_of_the_shifts": "The blank only adds HfO₂ to HfO₂, which should shift nothing, yet its vacuum step lies 0.26 ± 0.05 V from that of the stack with no layer, for an unknown cause. So the zero of these shifts is unsure by about that much, and those from the blank were mostly more negative than the measured ones.", "threshold_shift_of_all_cells_V": {"mean": -0.305, "standard_error": 0.077, "cells": 127, "mean_from_the_stack_with_no_layer": -0.043}, "r2SCAN": {"vacuum_step_hafnia_less_silica_eV": -1.149, "slab_gap_eV": 4.265, "highest_filled_state_shares": {"O": 0.94, "Si": 0.01, "Hf": 0.01, "Y": 0.02, "Tm": 0.02}, "lowest_empty_state_shares": {"O": 0.56, "Si": 0.02, "Hf": 0.29, "Y": 0.1, "Tm": 0.04}, "threshold_shift_V": -0.345, "largest_force_left_eV_per_angstrom": 0.274, "dopants": {"Tm": {"effective_coordination_number": 4.9, "oxygen_bond_angstrom": 2.206, "share_of_its_oxygens_on_Si": 0.41, "share_of_its_oxygens_on_Hf": 0.53}, "Y": {"effective_coordination_number": 5.86, "oxygen_bond_angstrom": 2.287, "share_of_its_oxygens_on_Si": 0.0, "share_of_its_oxygens_on_Hf": 0.9}}, "Si_O_Si_bridges": 45, "oxygens_on_one_Si": 6, "O_O_bonds": 0}, "HSE06_on_that_structure": {"vacuum_step_hafnia_less_silica_eV": -1.245, "slab_gap_eV": 5.309}, "structure_from_the_learned_potentials": {"cell_angstrom": [10.5, 10.5, 29.0], "elements": "O Si Si O O Si Si O O Si O O Si O O O O O Si O O O O O O O O O Si O O Si O O O Si Si O O O Si O O O Si O O Si O O Si Si Si O Si O O O O Si O O Si Si Si O Si Si O O O O Hf Hf O Hf Hf O O O Hf Hf O O O O O O O O O O Hf O O O Hf Hf Hf O O O O O O Hf O Hf O O O O O O O O O Hf Hf Hf O O O Hf O O O Hf O O Hf Hf Hf O O Hf O O Hf O O Hf O Hf Y Tm O Y Y O Tm Tm O O Tm O O Y O O O O O O", "tags": "10001011111010010011000010101010111011110000100001011100011010100010011012111211221212221212222112122111222112121122222121111112121121222211112211111111111111111111", "positions_angstrom": [[10.332, 0.162, 9.744], [2.773, 7.508, 5.995], [5.548, 6.995, 6.799], [3.584, 1.217, 7.74], [2.421, 2.18, 9.922], [3.217, 6.475, 8.506], [10.427, 5.117, 10.525], [1.244, 4.257, 10.911], [3.986, 0.121, 10.228], [4.656, 9.994, 11.542], [8.382, 2.287, 9.396], [2.497, 7.604, 7.595], [1.745, 2.737, 11.307], [8.548, 8.969, 5.837], [0.393, 4.509, 6.574], [0.27, 9.442, 12.035], [6.854, 7.806, 7.311], [10.115, 5.268, 8.937], [3.755, 1.477, 9.342], [4.486, 8.409, 11.407], [9.142, 8.653, 8.408], [6.147, 5.694, 6.038], [2.276, 0.732, 5.608], [8.913, 0.657, 7.374], [10.389, 7.382, 14.108], [10.33, 0.14, 5.23], [8.69, 0.396, 11.737], [8.212, 4.478, 7.281], [10.252, 0.34, 11.352], [4.796, 1.503, 5.458], [9.251, 4.246, 11.179], [2.027, 4.667, 6.528], [3.037, 6.646, 10.076], [8.132, 8.36, 11.179], [5.084, 2.327, 9.713], [0.05, 9.358, 8.828], [5.568, 3.864, 9.517], [2.719, 2.71, 12.553], [6.287, 10.148, 11.786], [2.065, 7.723, 12.166], [6.69, 4.342, 6.738], [7.545, 0.778, 5.114], [4.416, 7.71, 5.843], [2.776, 3.269, 6.118], [7.694, 9.857, 10.942], [5.593, 3.934, 7.881], [2.401, 5.958, 5.56], [9.656, 5.201, 7.389], [9.346, 6.672, 6.778], [7.407, 2.719, 11.968], [8.824, 0.057, 5.842], [5.22, 5.072, 12.245], [0.71, 8.022, 11.358], [0.874, 8.32, 9.769], [1.202, 10.078, 5.935], [2.55, 5.073, 8.016], [4.798, 6.534, 8.16], [10.354, 6.573, 11.354], [4.763, 4.636, 10.705], [6.364, 1.635, 5.871], [7.062, 4.322, 9.868], [6.475, 1.238, 7.453], [8.042, 3.308, 10.644], [3.366, 1.736, 6.225], [7.773, 1.135, 8.437], [0.888, 9.844, 7.526], [3.438, 7.198, 11.538], [8.456, 7.984, 7.103], [6.737, 3.186, 5.626], [4.062, 6.158, 12.574], [7.361, 10.423, 9.46], [1.851, 8.677, 5.342], [4.536, 3.198, 19.751], [4.525, 2.164, 23.46], [6.311, 1.575, 14.467], [7.906, 3.25, 19.769], [9.789, 5.971, 18.643], [2.774, 1.015, 23.884], [10.348, 0.128, 15.748], [6.253, 2.213, 19.387], [2.772, 10.081, 22.357], [6.278, 10.08, 22.355], [0.899, 4.529, 18.005], [4.525, 3.417, 21.878], [7.984, 4.548, 18.262], [6.277, 8.707, 23.825], [9.775, 8.706, 23.836], [8.036, 8.669, 21.874], [1.327, 6.852, 19.002], [2.773, 6.268, 23.886], [2.904, 2.054, 19.317], [4.525, 0.692, 22.069], [9.772, 4.826, 22.361], [8.024, 5.945, 22.066], [6.276, 1.015, 23.883], [2.741, 6.495, 16.4], [6.234, 5.857, 18.536], [4.524, 7.414, 23.457], [0.881, 1.832, 15.652], [1.017, 8.668, 21.874], [8.027, 3.419, 21.877], [0.916, 9.579, 18.054], [5.536, 9.104, 15.452], [4.517, 9.576, 17.972], [1.024, 0.696, 22.068], [2.771, 4.828, 22.364], [4.523, 5.942, 22.071], [0.985, 3.174, 19.512], [6.233, 4.624, 20.277], [6.276, 3.456, 23.831], [9.887, 4.584, 20.212], [8.027, 0.695, 22.065], [4.083, 7.12, 18.621], [7.975, 6.976, 18.282], [1.024, 3.417, 21.881], [2.77, 8.708, 23.825], [6.275, 6.267, 23.884], [8.027, 2.162, 23.459], [6.275, 4.828, 22.36], [4.167, 8.039, 16.6], [4.526, 8.667, 21.874], [4.549, 4.493, 18.202], [6.726, 5.612, 12.461], [4.692, 8.735, 19.792], [2.687, 4.519, 20.142], [2.866, 1.68, 15.629], [9.721, 9.892, 20.161], [8.026, 7.414, 23.456], [10.052, 6.96, 16.785], [9.77, 3.454, 23.835], [7.941, 8.548, 19.705], [0.888, 8.598, 19.81], [1.021, 7.415, 23.458], [0.885, 1.884, 17.641], [9.772, 6.263, 23.886], [9.775, 10.076, 22.359], [9.774, 1.011, 23.886], [1.022, 5.943, 22.07], [2.729, 5.633, 18.203], [8.379, 5.432, 14.499], [0.005, 3.345, 14.89], [6.292, 10.164, 14.008], [2.774, 3.457, 23.836], [1.024, 2.161, 23.463], [10.384, 5.497, 15.167], [7.251, 3.696, 13.77], [0.506, 1.71, 11.722], [7.626, 7.971, 16.275], [2.773, 0.368, 17.744], [4.32, 0.076, 13.028], [8.437, 7.099, 12.926], [0.69, 8.615, 15.763], [2.764, 9.558, 20.161], [6.323, 9.845, 20.262], [4.104, 2.085, 13.939], [5.137, 3.914, 13.41], [6.227, 7.346, 19.926], [9.683, 0.417, 18.12], [9.598, 2.156, 19.487], [2.671, 9.249, 16.031], [5.882, 6.752, 16.706], [9.656, 7.4, 20.038], [7.772, 8.788, 14.136], [8.058, 9.494, 17.861]]}, "structure_after_r2SCAN": {"cell_angstrom": [10.5, 10.5, 29.0], "elements": "O Si Si O O Si Si O O Si O O Si O O O O O Si O O O O O O O O O Si O O Si O O O Si Si O O O Si O O O Si O O Si O O Si Si Si O Si O O O O Si O O Si Si Si O Si Si O O O O Hf Hf O Hf Hf O O O Hf Hf O O O O O O O O O O Hf O O O Hf Hf Hf O O O O O O Hf O Hf O O O O O O O O O Hf Hf Hf O O O Hf O O O Hf O O Hf Hf Hf O O Hf O O Hf O O Hf O Hf Y Tm O Y Y O Tm Tm O O Tm O O Y O O O O O O", "tags": "10001011111010010011000010101010111011110000100001011100011010100010011012111211221212221212222112122111222112121122222121111112121121222211112211111111111111111111", "positions_angstrom": [[10.291, 0.168, 9.735], [2.773, 7.508, 5.995], [5.548, 6.995, 6.799], [3.584, 1.217, 7.74], [2.314, 2.099, 9.922], [3.217, 6.475, 8.506], [10.326, 5.09, 10.508], [1.116, 4.202, 10.873], [3.859, 0.014, 10.105], [4.482, 9.99, 11.476], [8.368, 2.275, 9.424], [2.497, 7.604, 7.595], [1.614, 2.696, 11.272], [8.548, 8.969, 5.837], [0.393, 4.509, 6.574], [0.145, 9.416, 12.059], [6.854, 7.806, 7.311], [10.115, 5.268, 8.937], [3.669, 1.436, 9.333], [4.332, 8.399, 11.508], [9.142, 8.653, 8.408], [6.147, 5.694, 6.038], [2.276, 0.732, 5.608], [8.913, 0.657, 7.374], [9.977, 7.187, 13.624], [10.33, 0.14, 5.23], [8.564, 0.316, 11.691], [8.212, 4.478, 7.281], [10.128, 0.299, 11.334], [4.796, 1.503, 5.458], [9.116, 4.283, 11.19], [2.027, 4.667, 6.528], [2.991, 6.656, 10.067], [7.885, 8.327, 10.983], [5.007, 2.26, 9.709], [0.05, 9.358, 8.828], [5.478, 3.802, 9.503], [2.543, 2.779, 12.536], [6.115, 10.165, 11.714], [1.92, 7.627, 12.194], [6.69, 4.342, 6.738], [7.545, 0.778, 5.114], [4.416, 7.71, 5.843], [2.776, 3.269, 6.118], [7.521, 9.851, 10.882], [5.593, 3.934, 7.881], [2.401, 5.958, 5.56], [9.656, 5.201, 7.389], [9.346, 6.672, 6.778], [7.335, 2.644, 11.996], [8.824, 0.057, 5.842], [5.012, 4.923, 12.194], [0.581, 7.978, 11.385], [0.86, 8.362, 9.816], [1.202, 10.078, 5.935], [2.55, 5.073, 8.016], [4.798, 6.534, 8.16], [10.216, 6.572, 11.197], [4.577, 4.547, 10.633], [6.364, 1.635, 5.871], [6.954, 4.252, 9.901], [6.475, 1.238, 7.453], [7.949, 3.266, 10.684], [3.366, 1.736, 6.225], [7.773, 1.135, 8.437], [0.888, 9.844, 7.526], [3.312, 7.156, 11.559], [8.456, 7.984, 7.103], [6.737, 3.186, 5.626], [3.911, 6.065, 12.557], [7.274, 10.434, 9.407], [1.851, 8.677, 5.342], [3.429, 3.07, 19.09], [3.43, 2.073, 22.753], [5.996, 1.451, 14.585], [6.76, 3.094, 19.048], [8.894, 5.974, 18.073], [1.679, 0.925, 23.177], [9.474, 0.264, 15.004], [5.103, 2.044, 18.743], [1.677, 9.991, 21.65], [5.182, 9.989, 21.648], [-0.129, 4.515, 17.282], [3.429, 3.326, 21.171], [6.697, 4.253, 17.469], [5.182, 8.616, 23.118], [8.68, 8.616, 23.129], [6.94, 8.578, 21.166], [0.361, 6.808, 18.461], [1.677, 6.178, 23.178], [1.776, 1.953, 18.708], [3.43, 0.602, 21.362], [8.677, 4.736, 21.654], [6.929, 5.854, 21.358], [5.18, 0.924, 23.176], [1.679, 6.271, 15.734], [5.176, 5.669, 17.851], [3.429, 7.324, 22.75], [0.029, 1.884, 15.018], [-0.079, 8.578, 21.166], [6.932, 3.328, 21.169], [-0.122, 9.571, 17.325], [4.859, 8.854, 14.895], [3.553, 9.471, 17.261], [-0.072, 0.605, 21.361], [1.676, 4.737, 21.656], [3.428, 5.851, 21.363], [-0.114, 3.074, 18.801], [5.128, 4.489, 19.596], [5.181, 3.366, 23.124], [8.785, 4.487, 19.486], [6.931, 0.605, 21.358], [3.062, 7.046, 17.896], [7.007, 6.702, 17.737], [-0.072, 3.327, 21.174], [1.675, 8.617, 23.118], [5.179, 6.176, 23.176], [6.931, 2.072, 22.751], [5.179, 4.738, 21.653], [3.279, 7.943, 15.897], [3.43, 8.576, 21.166], [3.464, 4.348, 17.526], [6.517, 5.464, 12.3], [3.666, 8.633, 19.095], [1.597, 4.426, 19.454], [2.03, 1.662, 15.272], [8.653, 9.857, 19.438], [6.931, 7.324, 22.749], [9.209, 7.058, 16.301], [8.675, 3.364, 23.128], [6.9, 8.437, 18.996], [-0.163, 8.606, 19.106], [-0.074, 7.325, 22.75], [-0.151, 1.871, 16.978], [8.676, 6.172, 23.178], [8.68, 9.986, 21.651], [8.679, 0.921, 23.179], [-0.073, 5.852, 21.362], [1.74, 5.567, 17.606], [7.808, 5.638, 14.49], [-1.064, 3.384, 14.412], [5.993, 10.109, 13.917], [1.679, 3.367, 23.129], [-0.072, 2.071, 22.756], [10.014, 5.505, 14.946], [7.149, 3.628, 13.83], [0.372, 1.673, 11.766], [6.849, 7.409, 15.637], [1.782, 0.261, 17.144], [4.096, 0.199, 12.879], [8.079, 6.965, 12.584], [-0.286, 8.709, 15.114], [1.715, 9.511, 19.43], [5.274, 9.744, 19.549], [3.785, 2.069, 14.0], [4.96, 3.776, 13.351], [5.176, 7.249, 19.195], [8.588, 0.361, 17.356], [8.5, 2.074, 18.745], [1.755, 9.121, 15.372], [4.865, 6.499, 16.047], [8.658, 7.382, 19.43], [7.45, 8.685, 13.903], [7.134, 9.263, 17.145]]}, "notes_on_the_results": {"known_limit": "Where our DFT code holds a lanthanide's 4f shell in the core, it uses pslibrary's PAW files with an added f projector. That projector was set by agreement with VASP, so a repeat in VASP isn't wholly independent. "}, "run_times": ["melt and quench of 2 cells with the learned potential PET-MAD, 64 runs (164 atoms): 2,358 to 5,002 s each on 4 vCPUs (AMD EPYC, Intel Xeon).", "r²SCAN relaxation in our DFT code, 128 runs (164 atoms): 153 to 1,364 s each on 16 vCPUs (AMD EPYC, Intel Xeon).", "HSE06 single point in our DFT code, 4 runs (164 atoms): 832 to 1,126 s each on 16 vCPUs (AMD EPYC, Intel Xeon)."]}